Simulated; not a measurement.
{"formula": "HfCo3Al2", "space_group": "P-3m1", "property": "relaxed structure and formation energy", "method": {"name": "r²SCAN", "program": "dft", "known_error": "On magnetic metals in our tests, it missed measured formation enthalpies by 0.08 eV per atom and volumes by 2% on average. Its competing phases and elements may have used any of our builds. Put on one zero, their energies agreed within 0.13 meV per atom in nine of ten, but about one magnetic run in fifty ended in another state."}, "notes": ["A learned potential took the relaxation's first steps, and DFT finished it. No distortion of lower symmetry was looked for, except any that an order of spins or orbitals brings, so the crystal may be unstable against one.", "The values with spin–orbit coupling rest on a further run, with no atom moved and the spins started along c. All the others leave it out.", "The hull is built from a list of measured and predicted phases of these elements, in the same method. Most of those were relaxed by a learned potential and then loosely by DFT, which in a few left the potential's cell as it was.", "In our tests the cohesive energies of 22 transition metals missed by 0.4 eV per atom on average, and a compound carries its elements' errors in proportion.", "The states at the Fermi level are averaged over about 0.1 eV.", "A label such as Co1 counts that element's sites, in the structure's order.", "The formation energy is relative to hcp Hf, ferromagnetic fcc Co (lower in r²SCAN than its usual form) and fcc Al.", "Our list of phases has no other structure of this formula, so none was compared.", "r²SCAN puts the magnetic metals Cr, Fe and Co too low in energy beside many of their compounds, so one that has been made can seem unstable, most of all where that element is among its competing phases. In our tests, the formation energies of CoSb, Co₂P, Zr₂Co, HfCo₂, FeGe, FeSi and Cr₃Si lay about 0.1 to 0.2 eV per atom above measured ones, but those of Pt's alloys with Cr or Fe (CrPt₃, FePt, FePt₃ and Fe₃Pt) lay about as far below.", "r²SCAN can give a metal moments that are too large, or that the real one lacks, and can choose the wrong order."], "caution": "Some of these results are doubtful; see the notes after them.", "structure": {"cell": {"a": 4.181, "c": 10.267}, "sites": [["Hf", "2d", "1/3", "2/3", 0.1707], ["Co", "2c", 0, 0, 0.2593], ["Co", "2d", "1/3", "2/3", 0.4214], ["Co", "2d", "1/3", "2/3", 0.9154], ["Al", "1a", 0, 0, 0], ["Al", "1b", 0, 0, 0.5], ["Al", "2d", "1/3", "2/3", 0.659]], "relaxed_in": "r²SCAN", "before_relaxation": {"source": "a calculated one from the Alexandria database", "space_group": "P-3m1", "cell": {"a": 4.187, "c": 10.302}, "sites": [["Hf", "2d", "1/3", "2/3", 0.171], ["Co", "2c", 0, 0, 0.2605], ["Co", "2d", "1/3", "2/3", 0.4218], ["Co", "2d", "1/3", "2/3", 0.9156], ["Al", "1a", 0, 0, 0], ["Al", "1b", 0, 0, 0.5], ["Al", "2d", "1/3", "2/3", 0.6595]]}}, "values": {"formation_energy_eV_per_atom": -0.508, "energy_above_hull_meV_per_atom": 40, "cohesive_energy_eV_per_atom": 5.13, "band_gap_eV": 0.0, "states_at_fermi_level_per_eV_per_atom": 0.26, "unenhanced_sommerfeld_coefficient_mJ_per_K2_per_mol_of_atoms": 0.62, "density_g_per_cm3": 8.74, "volume_Å3_per_atom": 12.96, "magnetic_order": "antiferromagnetic", "kind_of_order_is_decided_in_this_method": true, "net_moment_μB_per_formula_unit": 0.0, "formation_energy_with_spin_orbit_eV_per_atom": -0.512, "band_gap_with_spin_orbit_eV": 0.0, "states_at_fermi_level_with_spin_orbit_per_eV_per_atom": 0.27, "dimensions_of_bonding": 3, "is_polar": false, "nearest_neighbours_Å": {"Co–Al": 2.44, "Hf–Co": 2.57}, "neighbours": {"Hf": "8 Co (4 at 2.57, 3 at 2.58 and 1 at 2.62 Å) and 6 Al at 2.98 Å", "Co1": "5 Al (1 at 2.47, 3 at 2.56 and 1 at 2.66 Å), 3 Hf at 2.58 Å and 6 Co (3 at 2.93 and 3 at 3.01 Å)", "Co2": "7 Al (1 at 2.44 and 6 at 2.55 Å), 1 Hf at 2.57 Å and 6 Co (3 at 2.90 and 3 at 2.93 Å)", "Co3": "4 Al (3 at 2.57 and 1 at 2.63 Å), 4 Hf (3 at 2.57 and 1 at 2.62 Å) and 6 Co (3 at 2.97 and 3 at 3.01 Å)", "Al1": "8 Co (6 at 2.57 and 2 at 2.66 Å) and 6 Hf at 2.98 Å", "Al2": "8 Co (2 at 2.47 and 6 at 2.55 Å) and 6 Al at 2.91 Å", "Al3": "8 Co at 2.44 to 2.63 Å, 3 Al at 2.91 Å and 3 Hf at 2.98 Å"}, "lowest_mixture_of_other_formulas": [{"formula": "Co2HfAl", "space_group": "Fm-3m", "share_of_atoms": 0.667, "formation_energy_eV_per_atom": -0.554, "structure_is_from": "the Materials Project"}, {"formula": "CoAl", "space_group": "Pm-3m", "share_of_atoms": 0.333, "formation_energy_eV_per_atom": -0.537, "structure_is_from": "the Materials Project"}], "energy_above_that_mixture_meV_per_atom": 40}, "notes_on_the_results": {"notes": ["The relaxed crystal is itself among the listed phases, one from Alexandria.", "In its magnetic order, a distortion strains the crystal by up to 2.0% and shifts atoms by up to 0.02 Å, which is averaged out in the structure that is given.", "Its electrons could fill whole bands, but these overlap the next by at least 0.74 eV."]}, "run_times": {"relaxation_and_ground_state": ["The learned potential PET-OMat, first guess at the structure, which DFT may not use (12 atoms): 14 s on 4 vCPUs (AMD EPYC).", "r²SCAN single point, 3 runs (12 atoms): from 13 s to 15 s (both of those: 72 k-points, spin-polarised) on 4 vCPUs (AMD EPYC), summing to 41 s.", "r²SCAN single point, 21 runs (spin-polarised): from 9 s (12 atoms, 400 k-points, light settings) to 51 s (24 atoms, 200 k-points, light settings) on 16 vCPUs (AMD EPYC), summing to 8.1 min.", "r²SCAN relaxation, 4 runs (spin-polarised): from 15 s (12 atoms, 243 k-points, 5 steps) to 48 s (24 atoms, 126 k-points, 6 steps) on 16 vCPUs (AMD EPYC), summing to 2.0 min.", "r²SCAN single point with band energies (24 atoms, 294 k-points, bands at 232 k-points, spin-polarised): 1.9 min on 16 vCPUs (AMD EPYC).", "r²SCAN single point with density of states (24 atoms, 72 k-points, 576-point k-mesh for the density of states, spin-polarised): 49 s on 16 vCPUs (AMD EPYC).", "r²SCAN+SOC single point with density of states (24 atoms, 72 k-points, 576-point k-mesh for the density of states): 3.0 min on 16 vCPUs (AMD EPYC).", "Together these used 4.3 vCPU-hours."]}}